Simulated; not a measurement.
{"formula": "V4Ni2N", "space_group": "Fd-3m", "property": "dilute substitutional solute", "of": {"solute": "Cu"}, "method": {"name": "r²SCAN supercell, relaxed in a fixed cell and corrected for its strain", "program": "dft", "known_error": "In pure non-magnetic metals, plain r²SCAN missed 22 measured heats of solution by 0.13 eV on average and up to 0.5, 32 changes of volume by 0.6 Å³ and up to 3.8, with transition metals' the worst, and 18 bindings with a vacancy by 0.07 eV and up to 0.2, and all three heats at saturation were 0.3 to 0.7 eV too high; no compound was checked; no magnet was checked in this functional."}, "notes": ["An element's sites are numbered in the order in which the structure lists them."], "caution": "The crystal's structure or ground state is in some doubt; see the notes after the results.", "structure": {"origin_choice": 2, "cell": {"a": 10.782}, "sites": [["V", "16c", 0, 0, 0], ["V", "48f", 0.4435, 0.125, 0.125], ["Ni", "32e", 0.2067, 0.2067, 0.2067], ["N", "16d", 0.5, 0.5, 0.5]], "relaxed_in": "r²SCAN", "starting_structure": "a calculated one from the Materials Project"}, "values": {"heat_of_solution_from_its_element_eV": null, "heat_of_solution_at_saturation_eV": null, "change_of_volume_Å3_per_solute_atom": null}, "ground_state": {"method": "r²SCAN", "program": "dft", "energy_above_hull_meV_per_atom": 0, "magnetic_order": "antiferromagnetic"}, "notes_on_the_results": {"notes": ["One atom of Cu took the place of one of Ni or V or N in an antiferromagnetic supercell of 112 atoms that repeats every 10.8 Å, and the atoms were relaxed in the fixed cell. Each of eight unlike sites was calculated.", "With the Cu on V1, a check fails. It changes the moments of atoms over 5.0 Å away by up to 1.1 μB, so the supercell has left the crystal's magnetic state. So the numbers below are only as calculated, and none counts as a value.", "Its heat of solution on Ni is 0.16 eV, counted from fcc Cu (space group Fm-3m). That is for the growth of the host that favours the solute most, with a chemical potential, counted from the element at 0 K, of −0.45 eV for Ni, in equilibrium with solid V₂N from the Materials Project and solid V₃Ni from the Materials Project. The heat would be 0.20 eV on Ni, 1.06 eV on V1, 1.76 eV on V2, 1.76 eV on V2, 1.78 eV on V2, 1.82 eV on V2 and 3.29 eV on N, in the growth that favours each. So those differences needn't be site preferences. The Cu prefers the site of Ni to that of V1 by 1.17 eV where the host is grown poorest in Ni, the site of Ni to that of V1 by 0.64 eV where it is poorest in V, and the site of Ni to that of V1 by 0.95 eV where it is poorest in N. None of the compounds of Cu that were calculated would form first in that growth, so the heat at saturation is the same. The higher the heat at saturation, the less dissolves.", "With the Cu on Ni, relaxing moves the nearest atoms: 6 V by 0.03 Å outwards on average; 3 Ni by 0.01 Å inwards. The Cu ends 0.04 Å off the site, and as nearest neighbours has 9 V at 2.38 to 2.83 Å and 3 Ni at 2.49 to 2.53 Å. By the cell's stress and the host's bulk modulus, each atom of Cu would swell the crystal by 1.5 Å³, or 13% of a mean atom's volume. The solute is set against the supercell relaxed without it, which lies 0.02 eV under the undistorted crystal. The Cu itself has next to no moment. The cell has a net moment of 0.54 μB.", "On Ni the Cu would change the volume by +0.7 Å³, and has 9 V at 2.38 to 2.83 Å and 3 Ni at 2.50 to 2.54 Å. On V2 it would change the volume by +0.7 Å³, and has 2 N at 2.19 Å and 4 Ni at 2.55 to 2.60 Å. On V2 it would change the volume by +0.4 Å³, and has 2 N at 2.20 Å and 4 Ni at 2.54 to 2.60 Å.", "With the Cu on V2, a check fails. It changes the moments of atoms over 5.1 Å away by up to 0.5 μB, so the supercell has left the crystal's magnetic state. With the Cu on V2, a check fails. It changes the moments of atoms over 5.0 Å away by up to 0.8 μB, so the supercell has left the crystal's magnetic state. With the Cu on N, a check fails. It changes the moments of atoms over 5.4 Å away by up to 0.9 μB, so the supercell has left the crystal's magnetic state. That bears only on a much dearer site's figure.", "No site between the atoms was calculated. Each cell was relaxed again after the Cu had been pushed 0.3 Å off its place, so that no symmetry could hold it. That gained no more than 0.02 eV. A lower form may still have been missed. Zero-point motion and the entropy of vibrations are left out.", "The remaining notes are on the crystal's structure and ground state.", "DFT often gives a metal weak moments that the real one lacks, so this one's may not be real.", "In its magnetic order, a distortion shifts atoms by up to 0.05 Å, which is averaged out in the structure that is given."]}, "run_times": {"this_property": ["Choice of a supercell, 2 runs: 1 to 2 s each on 16 vCPUs.", "r²SCAN single point, 19 runs (spin-polarised): from 2.7 min (56 atoms, 216 k-points) to 22 min (112 atoms, 3×3×3 k-mesh) on 16 vCPUs, summing to 3.7 h.", "r²SCAN single point, 15 runs (112 atoms, 108 k-points, spin-polarised): 12 to 49 min each on 32 vCPUs, summing to 6.2 h.", "r²SCAN relaxation in a fixed cell, 24 runs (112 atoms, 3×3×3 k-mesh, spin-polarised): from 14 min (5 steps) to 82 min (12 steps) on 16 vCPUs, summing to 12 h.", "Together these used 454 vCPU-hours.", "Its runs, timed or not, include those on the perfect crystal, but not any shared ones behind its elements' energies and its competing phases."]}}